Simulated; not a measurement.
{"formula": "LiNpCu2P2", "space_group": "P-3m1", "property": "magnetic ground state among collinear orders", "method": {"name": "r²SCAN", "program": "dft", "known_error": "On compounds of Ce, Yb and the actinides in our tests, it told rightly whether a magnet has a net moment or is an antiferromagnet in 29 of 41, and gave moments to 30 of 43 that have no magnetic order."}, "notes": ["The moments are spins alone, and a site's is that within a sphere whose radius is about 0.4 of its atom's shortest bond.", "The values with spin–orbit coupling rest on a further run, with no atom moved and the spins started along c. All the others leave it out. A small change in an actinide's spin doesn't show that the coupling matters little.", "The polarisation is averaged over about 0.1 eV.", "A partly filled 5f shell has several states in r²SCAN, and a calculation can end in one that is up to 0.1 eV per atom above the lowest, with another gap and another ranking of the magnetic orders. In our tests, r²SCAN's volumes for metals with moments on uranium, plutonium or americium ran from 6% too small to 15% too large.", "The moments on neptunium are the spins alone, without the orbital moment, which opposes the spin and is usually as large or larger. The real moments on neptunium, and their order, may be quite different, and in many such metals they vanish.", "r²SCAN can give a metal moments that are too large, or that the real one lacks, and can choose the wrong order."], "caution": "Some of these results are doubtful; see the notes after them.", "structure": {"cell": {"a": 3.986, "c": 6.658}, "sites": [["Li", "1a", 0, 0, 0], ["Np", "1b", 0, 0, 0.5], ["Cu", "2d", "1/3", "2/3", 0.1602], ["P", "2d", "1/3", "2/3", 0.7669]], "relaxed_in": "r²SCAN", "starting_structure": "a calculated one, made by putting other elements into a structure from the Materials Project or the Crystallography Open Database and relaxing it with the learned potential PET-OMat"}, "values": {"magnetic_order": "ferromagnetic", "kind_of_order_is_decided_in_this_method": true, "net_moment_μB_per_formula_unit": 3.98, "magnetisation_T": 0.51, "site_moments_μB": {"Np": 3.62, "P": -0.04}, "spin_polarisation_at_fermi_level_percent": 65, "with_spin_orbit": {"sizes_of_spin_moments_μB": {"Np": 3.46}, "net_spin_moment_μB_per_formula_unit": 3.84}, "without_it_on_the_same_k_points": {"sizes_of_spin_moments_μB": {"Np": 3.63}, "net_spin_moment_μB_per_formula_unit": 3.99}, "list_of_orders": [{"order": "parallel spins", "energy_meV_per_magnetic_atom": 0}, {"order": "spins opposed in none of the Np–Np pairs at 3.99 Å, all at 6.66 Å and none at 6.90 Å", "energy_meV_per_magnetic_atom": 3.1}, {"order": "spins opposed in 1/3 of the Np–Np pairs at 3.99 Å, all at 6.66 Å and 2/3 at 6.90 Å", "energy_meV_per_magnetic_atom": 20}, {"order": "spins opposed in 2/3 of the Np–Np pairs at 3.99 Å, all at 6.66 Å and 2/3 at 6.90 Å", "energy_meV_per_magnetic_atom": 31}]}, "ground_state": {"method": "r²SCAN", "program": "dft", "energy_above_hull_meV_per_atom": 0}, "notes_on_the_results": {"notes": ["By their coarse meshes of k-points, the list's energies can be several meV off.", "This is the lowest state found from seven collinear starts. The list's distances and energies, per Np, are from rougher runs with fewer k-points, on the structure relaxed from parallel spins. With the full k-points, and relaxed only where that promised a gain, the best other state lies 5.3 meV per Np higher. The list leaves out further states, from +36 up.", "It isn't a half-metal: the minority spin has a gap of 0.11 eV, but the Fermi level lies 0.19 eV above it. DFT can miss strong correlation in the 5f bands of neptunium, so the real states at the Fermi level may be quite different."]}}